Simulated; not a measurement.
{"formula": "VRuIrZn", "space_group": "F-43m", "property": "orbital make-up of the electronic states", "method": {"name": "r²SCAN, with Löwdin's projections of the states", "program": "our DFT code", "known_error": "In our tests on 61 crystals, our DFT code and VASP agreed within 0.05 eV on a centre and 1 point on a share nine times in ten, but another choice of orbitals often changes a share by 10 to 60% of itself, and typically moves a centre by 0.1 eV, or by 0.3 for an early metal's d and 0.7 for a metal's p."}, "notes": ["Our DFT code projects the states on free atoms' orbitals, made orthogonal by Löwdin's method, and our own script averages over energy, so counts and shares are approximate.", "A shell's centre is the mean energy of the middle 80% of its filled states, over all its element's atoms, and its marks are the means around their 10% and 90% points. Its count includes its share of the bonds, so a formally empty shell has one too.", "In our tests against measurement (in arXiv:1505.05245 and arXiv:2007.11150), r²SCAN put the d states of Zn and Cd 1.6 to 3.2 eV too high.", "Energies are from the Fermi level, and states are counted down to −12 eV, or −17 for V 3d and Zn 3d. A shell may have gaps between its marks, so its centre is a mean and needn't be a level. Weight in a distant band can pull a mark far out, and the centre too.", "Densities of states are of both spins, and are converged to about 5%, except beside narrow peaks and in dips. Those at the Fermi level are averaged over about 0.1 eV, so beside a steep edge they take in its tail.", "The rest of the states lies in shells that aren't named, such as most elements' outer s, or in no orbital, as between the atoms. Most metals' empty p shells aren't projected on, so their neighbours' counts and shares take in part of that weight.", "These states are calculated without spin–orbit coupling, which would split Ir 5d."], "structure": {"cell": {"a": 5.979}, "sites": [["V", "4a", 0, 0, 0], ["Ru", "4c", 0.25, 0.25, 0.25], ["Ir", "4d", 0.75, 0.75, 0.75], ["Zn", "4b", 0.5, 0.5, 0.5]], "relaxed_in": "r²SCAN", "starting_structure": "a calculated one from the Alexandria database"}, "values": {"filled_shells": {"V 3d": {"electrons_per_atom": 3.8, "centre_eV": -3.13, "lower_mark_eV": -5.5, "upper_mark_eV": -1.3}, "Ru 4d": {"electrons_per_atom": 7.5, "centre_eV": -2.96, "lower_mark_eV": -5.8, "upper_mark_eV": -1.2}, "Ir 5d": {"electrons_per_atom": 8.1, "centre_eV": -3.75, "lower_mark_eV": -6.1, "upper_mark_eV": -1.6}, "Zn 3d": {"electrons_per_atom": 9.9, "centre_eV": -7.58, "lower_mark_eV": -7.8, "upper_mark_eV": -6.3}}, "states_at_the_fermi_level_per_eV_per_atom": 0.14, "mean_states_per_eV_per_atom_in_ranges_from_the_fermi_level": {"−1.5 to 0 eV": 0.53, "−0.3 to 0 eV": 0.094, "0 to 0.3 eV": 0.26, "0 to 1.5 eV": 1.41}, "shares_at_the_fermi_level_percent": {"V 3d": 62, "Ru 4d": 16, "Ir 5d": 13, "Zn 3d": 1, "the rest": 8}, "states_at_the_fermi_level_per_eV_per_atom_of_its_element": {"V 3d": 0.35, "Ru 4d": 0.091, "Ir 5d": 0.071, "Zn 3d": 0.008}}, "ground_state": {"method": "r²SCAN", "program": "our DFT code", "energy_above_hull_meV_per_atom": 0, "magnetic_order": "none"}, "notes_on_the_results": {"notes": ["Within 1.5 eV of the Fermi level the density of states, per eV and atom and averaged over about 0.1 eV, is highest (2.68) at +0.60 eV. It stays above half of that from +0.43 to +1.23 eV. Within 1.5 eV of the Fermi level it is lowest (0.083) at −0.25 eV."]}, "run_times": {"this_property": ["Our DFT code, r²SCAN single point with density of states (4 atoms, 10×10×10 k-mesh, 19×19×19 k-mesh for the density of states): 29 s on 4 vCPUs (AMD EPYC)."]}}